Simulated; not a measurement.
{"film": "amorphous In–Ga–Zn oxide (In:Ga:Zn = 1:1:2)", "defect": "a proton", "series": "Protons in whole cells of amorphous In–Ga–Zn oxides, from film to film", "method": "Plane-wave PAW DFT in our DFT code, at the one k-point (¼, ¼, ¼) and at the film's own fixed lattice. r²SCAN found the structures, with the middle of a smooth cutoff at 330 eV in the searches and then at 540 eV. HSE06, DD-PBE0 and HISS are single points at those structures, at 510 eV. DD-PBE0 has 1/ε∞ = 0.28 of exact exchange, by the film's calculated ε∞, and HISS is a double range-separated hybrid. An even number of electrons was relaxed without spin, and then tested for a lower magnetic state in r²SCAN, but not in the hybrids. \"HSE06, relaxed\" has each structure converged again in HSE06. The search alone was at the k-point (½, ½, ½). A site is named by the metals about its O in the perfect film. The proton was relaxed from three starts on every O, and from more on the lower ones, with no anneal of the film. The hydride was relaxed in holes throughout the cell, and again about the lowest. A minimum or a hop wasn't kept if its atoms that move over 0.5 Å are 20 or more, and form a chain across the cell, and so join their own images. A glass can relax for good when it's disturbed. So at low or limiting minima the defect was undone and the film relaxed, and any gain of over 0.05 eV was added back there, and at each minimum that is nearer to that film than to the first. That test can miss a gain, so a low site may still owe some of its depth to one. It can also find a gain that a form hadn't taken, which puts that form too high. At −1, H was also searched throughout the cell as a hydroxyl beside two electrons that metals trap, mostly by drawing two metals together as the O between them made way. That search was at (¼, ¼, ¼), and passed over any form whose undoing left the glass itself lower. Each such form has its own correction for images. It had no hops, so how fast it arises is unknown. Hops between those minima were then tried in rounds, the likeliest to carry the flow first, by nudged elastic bands or from guessed saddles, and each saddle was converged and relaxed down both sides. It gets the lesser of their gains, and lies no lower than either. A converged elastic band also joins its own ends, at its top, and a low one that failed to was run longer, with twice the images. A band can step over a narrow saddle or a gain, or pass through a minimum or a hop that spans the cell, and so may join its ends too low. The search paired only minima whose O lie within 3.5 Å in the perfect film, and tried at most two hops between two O. But the film can shift two O together, so a last stage also allowed pairs whose O lie further apart, and any hop that was guessed to be low. It tried those that were likely to lower the way across, in up to six rounds. The long-range barrier is the top of the lowest way that was found from a site to its own periodic image, over the cell's lowest site, without the zero-point energy. The diffusivity D is that of one defect in equilibrium on the whole periodic network, as the mean of three axes. The search aims at the lowest way in any direction, so D is often that of one channel, which repeats from cell to cell. Rates are from harmonic transition-state theory with quantum modes and no thermal expansion, times Skodje and Truhlar's tunnelling factor for a parabolic barrier. A prefactor is one saddle's rate divided by exp(−barrier/kT), so it includes the zero-point energy, which the barrier leaves out. Every method's rate has r²SCAN's prefactor, in which any other mode within 15 cm⁻¹ of zero counts as 15. The modes are the whole cell's, at the search's settings. A site's share of the time includes its vibrations' free energy, and a rate from the lowest site counts only for that site's share. Only the sites and saddles that matter most were converged at 540 eV, and have their own hybrids and modes. The rest keep the search's energies, moved as those moved on average, though a hybrid can reorder them by a few tenths of an eV. A linear fit of ours, of the hybrids' energies to interatomic distances, then picked any further minima of charge +1 that a hybrid might put under the lowest, and up to three of those were converged too. One was passed over if it lay in another relaxed film, or if its own or a neighbour's undoing showed a gain in r²SCAN, or by that fit one of over half its depth in a hybrid. No value is the fit's. It also picked saddles to converge, where their assumed heights made a hybrid's way across seem too low or too high. A step's free energy is never taken as lower than that of either end. Where unconverged minima more than halved D in that way, the weightiest were converged too. A missed hop would make D too low, and a missed deeper site too high. A real film also has rarer and deeper sites than one cell, and other defects that trap, so fewer defects should move more slowly there. A formation energy has the Fermi level at the same method's conduction edge, with the atoms at rest, counts O from ½O₂ and H from ½H₂, and has Kumagai and Oba's correction for a charge's images, as the mean over the cell's converged structures at that charge. The level is the Fermi level at which the lowest forms that were found at the two charges tie, wherever they lie in the cell. It's counted from that edge, so one in the gap is negative. D at the edge is for the Fermi level at the conduction edge, if the proton freely becomes the cell's lowest hydride or, where that was searched, its lowest hydroxyl beside two trapped electrons, which are assumed not to move. It counts H's own three modes in each. A hydride can in fact hop, which may raise it by several decades where the (+1/−1) level is in the gap, while a lower form at −1 would lower it. In, Ga and Zn count as bonded to O within 2.65, 2.35 and 2.5 Å, and to H within 2.45, 2.2 and 2.25. A bond to O is broken or made if it passes that by 0.15 Å on both sides.", "film's_making": "The film is modelled by 8 cubic, periodic and stoichiometric cells of 162 atoms, with no surface and no hydrogen of their own. A learned potential cooled each from a melt, at 30 K/ps from 1,900 to 700 K, at no pressure. Most compositions were cooled more slowly, but those like this one then tend to crystallise. r²SCAN relaxed the cells to zero pressure, though a cube keeps a shear stress of about 1 GPa, and aged them: it put a vacancy (neutral, and +2) or a proton at each O, or a hydride beside each metal atom, relaxed, undid that and relaxed again, and kept any form that was over 0.04 eV lower with no O–O or metal–metal bond. A wider search can still find lower ones. A sputtered or ALD film isn't made so, and its structure may differ.", "known_errors": "In six cells of different compositions, r²SCAN's search went on with more starts at every O and about 70% more hops, but within its limits on which minima it pairs. That moved the barrier by at most 0.04 eV (3%), and D at 300 °C by at most 0.4 of a decade. An anneal by a learned potential, of 32 ps at up to 900 K, then led to a deeper site in two, by 0.12 and 0.18 eV (9 and 15% of the barrier, and about a decade in D), or in all six, by up to 0.5, if changes that span the cell count. In 14 cells the lowest site and the two weightiest saddles were converged again in a cell eight times as large, in r²SCAN at the lower cutoff and with no new search. The heights of 27 saddles moved by 0.12 eV (root mean square; 9% of the mean barrier), and by up to 0.3, while 1 didn't converge. None of those cells was of lowered density. Some of a site's depth in a hybrid may be a gain of the film's that r²SCAN lacks. The remaining tests were of single hops in such films. At the full cutoff and with opposite finite differences, 12 hops' r²SCAN prefactors moved by 0.08 of a decade (root mean square; 20%), but the harmonic approximation itself wasn't tested. At the same structures, 31 r²SCAN barriers differed in VASP by 0.05 eV (root mean square; 6%). Against the RPA at the same structures, 36 barriers of defects with H were on average 12% lower in r²SCAN, and 7 to 8% in HSE06 and DD-PBE0, while HISS's scattered by 12%. For 24 of bare vacancies, the root mean square difference was 5% in HSE06 and DD-PBE0, 10% in r²SCAN and 14% in HISS.", "lab_check": "For H⁺ in crystalline In₂O₃, HSE06's diffusivity at 450 °C was 6 times the measured one, within our bar of 30 times, but its activation energy was 44% (0.21 eV) too high, which misses our bar of 25%. In amorphous InGaZnO₄, HSE06's diffusivity (a geometric mean of eight cells) was off from four measured ones by a factor of 12 (from the logarithms' root mean square), within the bar of 30, being about 12 times too low at 100 °C and 19 times too high at 400. Its activation energy was 54% (0.44 eV) over the slope through those four, which misses the bar of 25%, and the other methods' were 46 to 68% over. The search was widened after the first comparison, in which HSE06 had a factor of 14 and 61%. In crystalline ZnO, where we set no bar as measured slopes disagree, HSE06's diffusivity at 300 °C was about 85 times two measured ones, which traps may lower. Models of films' anneals and transistors' drift that were built on like calculations have missed their tests against measurements.", "cell": {"name": "cell 7", "atoms": "In18 Ga18 Zn36 O90", "side_Å": 12.91, "film's_density_g/cm³": 5.67, "defects_per_cm³": "5e+20"}, "search": "408 relaxations and 360 tried hops gave 342 minima and 312 saddles that were kept. Of those, 4 sites and 6 tops were converged at 540 eV and kept, which in r²SCAN at 300 °C have 99% of the defect's time and 95% of the resistance. The main ones are given.", "lowest_sites": [{"site": "O 87 (InGaZn)", "hydrogen": [{"nearest_O_Å": 0.989, "next_O_Å": 1.82, "between_those_O_Å": 2.81, "nearest_O's_metals": "Ga at 1.90 Å (4 O), In at 2.31 Å (5 O)", "Bader_charge_e": 0.62}], "film's_change": {"furthest_move": "Zn by 1.65 Å", "move_over_0.5_Å": "1 Zn, 1 In and 2 O", "bonds_broken": "2 In–O and 2 Zn–O", "bonds_made": "3 In–O and 2 Zn–O"}, "over_the_lowest_eV": {"r²SCAN": 0.0, "HSE06": 0.0, "DD-PBE0": 0.0, "HISS": 0.08, "HSE06, relaxed": 0.0}, "share_of_the_defect's_time_in_r²SCAN": {"100 °C": "99%", "400 °C": "92%"}, "notes": ["Here or in a minimum beside it the film itself has relaxed for good, for which 0.19 eV, from the search, was added to every method's energy."]}, {"site": "O 138 (Zn3)", "hydrogen": [{"nearest_O_Å": 1.018, "next_O_Å": 1.56, "between_those_O_Å": 2.56, "nearest_O's_metals": "Zn at 1.92 Å (4 O), Zn at 1.98 Å (4 O), Zn at 2.03 Å (4 O)", "Bader_charge_e": 0.64}], "film's_change": {"furthest_move": "O by 0.81 Å", "move_over_0.5_Å": "1 O"}, "over_the_lowest_eV": {"r²SCAN": 0.09, "HSE06": 0.06, "DD-PBE0": 0.02, "HISS": 0.0, "HSE06, relaxed": 0.06}, "share_of_the_defect's_time_in_r²SCAN": {"100 °C": "0%", "400 °C": "1%"}}], "lowest_way_across_in_r²SCAN": {"steps": 24, "sites": "O 127 (Zn4), O 128 (GaZn2), O 87 (InGaZn), O 138 (Zn3), O 148 (GaZn3), O 130 (Zn4), O 138 (Zn3), O 135 (GaZn2), O 156 (In2Zn2), O 120 (InGaZn2), O 92 (In2Zn2), O 75 (In2Zn2), O 127 (Zn4)"}, "limiting_steps": [{"step": "the proton turns on its O", "top": "a saddle", "sites": ["Zn4"], "H_moves_Å": 2.15, "film's_change": {"furthest_move": "Zn by 1.55 Å", "move_over_0.5_Å": "3 Zn and 2 O", "bonds_broken": "4 Zn–O", "bonds_made": "1 In–O and 3 Zn–O"}, "hydrogen": [{"nearest_O_Å": 0.974, "next_O_Å": 2.11, "between_those_O_Å": 2.93, "nearest_O's_metals": "Zn at 1.95 Å (4 O), Zn at 2.02 Å (4 O), Zn at 2.12 Å (4 O)", "Bader_charge_e": 0.6}], "imaginary_wavenumber_cm⁻¹": 113, "over_the_lowest_site_eV": {"r²SCAN": 1.25}, "prefactor_from_r²SCAN's_lowest_site_THz": {"100 °C": 26.0, "200 °C": 28.0, "300 °C": 30.0, "400 °C": 31.0}, "share_of_the_network's_resistance_in_r²SCAN": {"100 °C": "99%", "400 °C": "77%"}, "sets_the_barrier_in": ["r²SCAN", "HSE06", "DD-PBE0", "HISS", "HSE06, relaxed"]}, {"step": "the proton turns on its O", "top": "a saddle", "sites": ["GaZn2"], "H_moves_Å": 1.17, "film's_change": {"furthest_move": "Zn by 1.07 Å", "move_over_0.5_Å": "1 Zn", "bonds_broken": "1 Zn–O", "bonds_made": "1 Zn–O"}, "hydrogen": [{"nearest_O_Å": 0.971, "next_O_Å": 2.26, "between_those_O_Å": 2.96, "nearest_O's_metals": "Ga at 1.91 Å (4 O), Zn at 2.09 Å (4 O), Zn at 2.34 Å (4 O)", "Bader_charge_e": 0.58}], "atoms_within_3.5_Å_of_the_moving_H_xyz": "H 0.00 0.00 0.00; O 0.90 0.19 -0.30; O -1.84 1.31 -0.18; Ga 0.75 1.00 -2.02; Zn 1.89 -1.34 0.72; Zn 0.44 2.36 0.45; Ga -2.46 -0.36 0.28; O -1.73 -0.67 1.92; O 0.44 -2.62 0.77; O -2.15 -1.69 -1.03; Zn -0.32 -1.85 2.44; O 1.44 -0.83 2.68; O 0.11 2.23 2.23; O 0.51 2.76 -1.44; O -0.43 0.39 -3.20; Zn -1.80 -0.89 -2.79; Zn -1.07 -3.29 -0.24", "imaginary_wavenumber_cm⁻¹": 70, "over_the_lowest_site_eV": {"r²SCAN": 1.07, "HSE06": 1.14, "DD-PBE0": 1.13, "HISS": 1.23, "HSE06, relaxed": 1.14}, "prefactor_from_r²SCAN's_lowest_site_THz": {"100 °C": 11.0, "200 °C": 11.0, "300 °C": 12.0, "400 °C": 12.0}, "share_of_the_network's_resistance_in_r²SCAN": {"100 °C": "1%", "400 °C": "4%"}}, {"step": "the proton moves to another O", "top": "a saddle", "sites": ["Zn3", "GaZn3"], "H_moves_Å": 2.14, "film's_change": {"furthest_move": "Zn by 0.53 Å", "move_over_0.5_Å": "1 Zn"}, "hydrogen": [{"nearest_O_Å": 1.193, "between_those_O_Å": 2.46, "nearest_O's_metals": "Zn at 1.89 Å (4 O), Zn at 1.97 Å (4 O), Zn at 2.01 Å (3 O)", "Bader_charge_e": 0.61}], "atoms_within_3.5_Å_of_the_moving_H_xyz": "H 0.00 0.00 0.00; O 0.69 0.97 0.08; O -0.68 -1.07 -0.06; Zn 0.87 0.96 -1.80; Zn 1.60 -0.02 1.53; Zn -1.77 -0.28 1.45; O -0.20 -0.05 2.55; O -1.14 0.63 -2.21; Ga -1.55 -1.11 -1.74; Zn 0.53 -2.60 0.47; O 2.28 -1.63 0.71; O -2.40 1.52 0.95; O 1.74 -0.66 -2.44; In -2.17 1.97 -1.02; Zn 1.45 2.76 0.60", "imaginary_wavenumber_cm⁻¹": 821, "over_the_lowest_site_eV": {"r²SCAN": 1.08, "HSE06": 1.13, "DD-PBE0": 1.14, "HISS": 1.25, "HSE06, relaxed": 1.14}, "prefactor_from_r²SCAN's_lowest_site_THz": {"100 °C": 170.0, "200 °C": 74.0, "300 °C": 44.0, "400 °C": 31.0}, "share_of_the_network's_resistance_in_r²SCAN": {"100 °C": "0%", "400 °C": "4%"}}], "long-range_barrier_eV": {"r²SCAN": 1.25}, "its_range_across_methods": {"eV": 0.05, "percent_of_their_mean": 4}, "that_barrier_plus_the_lowest_site's_formation_energy_eV": {"r²SCAN": 0.09, "HSE06": 0.35, "DD-PBE0": 0.76, "HISS": 0.68, "HSE06, relaxed": 0.37}, "level_(+1/−1)_between_the_lowest_forms,_with_H⁻_alone_at_−1,_from_the_conduction_edge_eV": {"r²SCAN": 0.95, "HSE06": 0.74, "DD-PBE0": 0.31, "HISS": 0.38, "HSE06, relaxed": 0.72}, "that_level_with_the_lower_of_H⁻_and_a_hydroxyl_beside_two_trapped_electrons_eV": {"r²SCAN": 0.73, "HSE06": 0.52, "DD-PBE0": 0.09, "HISS": 0.18, "HSE06, relaxed": 0.48}, "methods_agree_on_that_one's_sign": true, "diffusivity": {"100 °C": {"log10_of_D_in_cm²/s": {"r²SCAN": -17.7, "HSE06": -18.4, "DD-PBE0": -18.1, "HISS": -17.6, "HSE06, relaxed": -18.4}, "range_in_decades": 0.8, "log10_of_D_at_the_edge": "the same", "proton's_over_deuteron's_in_r²SCAN": 1.2}, "200 °C": {"log10_of_D_in_cm²/s": {"r²SCAN": -14.1, "HSE06": -14.7, "DD-PBE0": -14.5, "HISS": -14.1, "HSE06, relaxed": -14.7}, "range_in_decades": 0.5, "log10_of_D_at_the_edge": "the same", "proton's_over_deuteron's_in_r²SCAN": 1.2}, "300 °C": {"log10_of_D_in_cm²/s": {"r²SCAN": -11.8, "HSE06": -12.3, "HISS": -11.9, "HSE06, relaxed": -12.3}, "range_in_decades": 0.4, "log10_of_D_at_the_edge": "the same", "proton's_over_deuteron's_in_r²SCAN": 1.2}, "400 °C": {"log10_of_D_in_cm²/s": {"r²SCAN": -10.2, "HSE06": -10.6, "DD-PBE0": -10.5, "HISS": -10.4, "HSE06, relaxed": -10.6}, "range_in_decades": 0.4, "log10_of_D_at_the_edge": "the same", "proton's_over_deuteron's_in_r²SCAN": 1.2}}, "Arrhenius_fit_of_D": {"activation_energy_eV": {"r²SCAN": 1.25, "HISS": 1.21}, "log10_of_D0_in_cm²/s": {"r²SCAN": -0.9, "HSE06": -0.9, "DD-PBE0": -1.0, "HSE06, relaxed": -0.9}}, "notes": ["The defect was undone at 41 minima of charge +1, and gains of up to 0.19 eV were added back at 18 of all 342. Without that, r²SCAN's barrier in the search would be 1.45 eV and not 1.25."], "run_times": ["rough r²SCAN relaxations of a search, in our DFT code, 9 runs (162 atoms): 30 to 135 s each on 8 vCPUs (AMD EPYC).", "rough r²SCAN searches for saddles, from guesses or nudged elastic bands, with their descents, in our DFT code, 120 runs (163 atoms): 32 to 167 s each on one H200.", "rough r²SCAN relaxations of a search, in our DFT code, 38 runs (162 atoms): 8 to 18 s each on one H200.", "r²SCAN relaxation and single point, in our DFT code, 4 runs (163 atoms): 13 to 17 s each on one H200.", "single points in HSE06, DD-PBE0, HISS, with the search for lower states, in our DFT code, 10 runs (163 atoms): 37 to 59 s each on one H200.", "HSE06 relaxation and single point, in our DFT code, 4 runs (163 atoms): 29 to 39 s each on one H200.", "the whole cell's rough r²SCAN force constants, by finite differences, in our DFT code, 10 runs (163 atoms): 113 to 180 s each on one H200.", "r²SCAN saddle search and single point, in our DFT code, 6 runs (163 atoms): 13 to 25 s each on one H200.", "HSE06 saddle search and single point, in our DFT code, 6 runs (163 atoms): 26 to 37 s each on one H200.", "the molecule H₂ in each method, in our DFT code (2 atoms): 43 s on one H200."]}